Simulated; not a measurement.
{"formula": "C17H16N2O4S", "space_group": "P-1", "property": "electric field gradients and quadrupole couplings", "method": {"name": "r²SCAN+rVV10", "program": "dft", "known_error": "In our tests on 74 crystals, 83 quadrupole couplings of various elements lay typically 10% from the measured ones, and within 25% four times in five, though small ones can be far off."}, "notes": ["The gradients are for atoms at rest. Vzz is the tensor's principal value of largest size. A coupling is the size of eQVzz/h, for the isotope's tabulated quadrupole moment Q (Stone, IAEA, INDC(NDS)-0833, 2021). A site's number counts its element's sites in the structure's order.", "Our tests had no ²H, and no ¹⁴N in a molecule. Where water or a CH₃, NH₃ or NH₄ group turns, a measured coupling is an average, and can be far smaller.", "The remaining notes are on the crystal's structure and ground state.", "In a crystal of molecules, the gap in r²SCAN+rVV10 was typically 35 to 45% narrower than by G₀W₀ in our tests."], "caution": "Some of these results are doubtful; see the notes after them.", "values": {"sites": {"C1": {"Vzz_1e21_V_per_m2": -4.79, "asymmetry": 0.81}, "C2": {"Vzz_1e21_V_per_m2": 1.01, "asymmetry": 0.13}, "C3": {"Vzz_1e21_V_per_m2": -3.42, "asymmetry": 0.7}, "C4": {"Vzz_1e21_V_per_m2": 0.95, "asymmetry": 0.17}, "C5": {"Vzz_1e21_V_per_m2": 2.72, "asymmetry": 0.22}, "C6": {"Vzz_1e21_V_per_m2": 2.65, "asymmetry": 0.23}, "C7": {"Vzz_1e21_V_per_m2": -2.28, "asymmetry": 0.59}, "C8": {"Vzz_1e21_V_per_m2": -0.61, "asymmetry": 0.74}, "C9": {"Vzz_1e21_V_per_m2": -3.29, "asymmetry": 0.8}, "C10": {"Vzz_1e21_V_per_m2": 0.68, "asymmetry": 0.51}, "C11": {"Vzz_1e21_V_per_m2": 3.04, "asymmetry": 0.29}, "C12": {"Vzz_1e21_V_per_m2": 2.34, "asymmetry": 0.57}, "C13": {"Vzz_1e21_V_per_m2": -1.9, "asymmetry": 0.51}, "C14": {"Vzz_1e21_V_per_m2": 3.72, "asymmetry": 0.94}, "C15": {"Vzz_1e21_V_per_m2": 2.98, "asymmetry": 0.06}, "C16": {"Vzz_1e21_V_per_m2": 2.97, "asymmetry": 0.16}, "C17": {"Vzz_1e21_V_per_m2": -0.97, "asymmetry": 0.76}, "H1": {"Vzz_1e21_V_per_m2": 2.78, "asymmetry": 0.04, "isotope": "2H", "quadrupole_coupling_size_MHz": 0.192, "highest_NQR_line_MHz": 0.146}, "H2": {"Vzz_1e21_V_per_m2": 2.78, "asymmetry": 0.05, "isotope": "2H", "quadrupole_coupling_size_MHz": 0.192, "highest_NQR_line_MHz": 0.146}, "H3": {"Vzz_1e21_V_per_m2": 2.77, "asymmetry": 0.04, "isotope": "2H", "quadrupole_coupling_size_MHz": 0.191, "highest_NQR_line_MHz": 0.146}, "H4": {"Vzz_1e21_V_per_m2": 2.78, "asymmetry": 0.03, "isotope": "2H", "quadrupole_coupling_size_MHz": 0.192, "highest_NQR_line_MHz": 0.146}, "H5": {"Vzz_1e21_V_per_m2": 2.79, "asymmetry": 0.1, "isotope": "2H", "quadrupole_coupling_size_MHz": 0.193, "highest_NQR_line_MHz": 0.149}, "H6": {"Vzz_1e21_V_per_m2": 2.89, "asymmetry": 0.07, "isotope": "2H", "quadrupole_coupling_size_MHz": 0.2, "highest_NQR_line_MHz": 0.153}, "H7": {"Vzz_1e21_V_per_m2": 2.85, "asymmetry": 0.07, "isotope": "2H", "quadrupole_coupling_size_MHz": 0.197, "highest_NQR_line_MHz": 0.152}, "H8": {"Vzz_1e21_V_per_m2": 2.85, "asymmetry": 0.04, "isotope": "2H", "quadrupole_coupling_size_MHz": 0.197, "highest_NQR_line_MHz": 0.15}, "H9": {"Vzz_1e21_V_per_m2": 2.79, "asymmetry": 0.03, "isotope": "2H", "quadrupole_coupling_size_MHz": 0.193, "highest_NQR_line_MHz": 0.146}, "H10": {"Vzz_1e21_V_per_m2": 2.77, "asymmetry": 0.03, "isotope": "2H", "quadrupole_coupling_size_MHz": 0.191, "highest_NQR_line_MHz": 0.145}, "H11": {"Vzz_1e21_V_per_m2": 2.79, "asymmetry": 0.04, "isotope": "2H", "quadrupole_coupling_size_MHz": 0.193, "highest_NQR_line_MHz": 0.147}, "H12": {"Vzz_1e21_V_per_m2": 2.74, "asymmetry": 0.04, "isotope": "2H", "quadrupole_coupling_size_MHz": 0.189, "highest_NQR_line_MHz": 0.144}, "H13": {"Vzz_1e21_V_per_m2": 2.73, "asymmetry": 0.03, "isotope": "2H", "quadrupole_coupling_size_MHz": 0.188, "highest_NQR_line_MHz": 0.143}, "H14": {"Vzz_1e21_V_per_m2": 2.79, "asymmetry": 0.06, "isotope": "2H", "quadrupole_coupling_size_MHz": 0.193, "highest_NQR_line_MHz": 0.147}, "H15": {"Vzz_1e21_V_per_m2": 2.88, "asymmetry": 0.05, "isotope": "2H", "quadrupole_coupling_size_MHz": 0.199, "highest_NQR_line_MHz": 0.152}, "H16": {"Vzz_1e21_V_per_m2": 3.03, "asymmetry": 0.17, "isotope": "2H", "quadrupole_coupling_size_MHz": 0.21, "highest_NQR_line_MHz": 0.166}, "O1": {"Vzz_1e21_V_per_m2": 15.7, "asymmetry": 0.6, "isotope": "17O", "quadrupole_coupling_size_MHz": 9.7, "highest_NQR_line_MHz": 2.74}, "O2": {"Vzz_1e21_V_per_m2": -13.7, "asymmetry": 0.22, "isotope": "17O", "quadrupole_coupling_size_MHz": 8.46, "highest_NQR_line_MHz": 2.51}, "O3": {"Vzz_1e21_V_per_m2": 15.5, "asymmetry": 0.56, "isotope": "17O", "quadrupole_coupling_size_MHz": 9.57, "highest_NQR_line_MHz": 2.72}, "O4": {"Vzz_1e21_V_per_m2": -13.8, "asymmetry": 0.22, "isotope": "17O", "quadrupole_coupling_size_MHz": 8.52, "highest_NQR_line_MHz": 2.53}, "N1": {"Vzz_1e21_V_per_m2": -7.58, "asymmetry": 0.17, "Vzz_axis": "at 55° to its shortest bond (to C)", "isotope": "14N", "quadrupole_coupling_size_MHz": 3.75, "highest_NQR_line_MHz": 2.97}, "N2": {"Vzz_1e21_V_per_m2": -5.5, "asymmetry": 0.65, "Vzz_axis": "at 90° to the line to its nearest atom, an H", "isotope": "14N", "quadrupole_coupling_size_MHz": 2.72, "highest_NQR_line_MHz": 2.48}, "S": {"Vzz_1e21_V_per_m2": 16.5, "asymmetry": 0.54, "isotope": "33S", "quadrupole_coupling_size_MHz": 27.7, "highest_NQR_line_MHz": 14.5}}}, "structure": {"cell": {"a": 7.609, "b": 9.223, "c": 11.613, "alpha": 70.34, "beta": 78.39, "gamma": 78.15}, "sites": [["C", "2i", 0.0136, 0.4155, 0.2264], ["C", "2i", 0.098, 0.2989, 0.1592], ["C", "2i", 0.1075, 0.5966, 0.5632], ["C", "2i", 0.1175, 0.5505, 0.1937], ["C", "2i", 0.2054, 0.0438, 0.9231], ["C", "2i", 0.2116, 0.0449, 0.8026], ["C", "2i", 0.2084, 0.0227, 0.5518], ["C", "2i", 0.2483, 0.4737, 0.6159], ["C", "2i", 0.2894, 0.4566, 0.7365], ["C", "2i", 0.2825, 0.916, 0.1389], ["C", "2i", 0.2927, 0.9173, 1.0084], ["C", "2i", 0.3048, 0.9181, 0.7637], ["C", "2i", 0.3085, 0.9156, 0.6382], ["C", "2i", 0.3517, 0.384, 0.5453], ["C", "2i", 0.3888, 0.7924, 0.9686], ["C", "2i", 0.394, 0.792, 0.8486], ["C", "2i", 0.4076, 0.8198, 0.4837], ["H", "2i", 0.0108, 0.21, 0.1822], ["H", "2i", 0.0538, 0.6312, 0.2456], ["H", "2i", 0.1132, 0.358, 0.0598], ["H", "2i", 0.1252, 0.6116, 0.0949], ["H", "2i", 0.1105, 0.1232, 0.5596], ["H", "2i", 0.1304, 0.1421, 0.952], ["H", "2i", 0.1419, 0.1444, 0.7384], ["H", "2i", 0.1629, 0.9929, 0.1642], ["H", "2i", 0.2315, 0.2451, 0.1851], ["H", "2i", 0.2553, 0.5072, 0.2157], ["H", "2i", 0.276, 0.799, 0.2032], ["H", "2i", 0.3204, 0.3987, 0.4546], ["H", "2i", 0.4021, 0.956, 0.1504], ["H", "2i", 0.4594, 0.6944, 0.0333], ["H", "2i", 0.4645, 0.6927, 0.8196], ["H", "2i", 0.4788, 0.7347, 0.332], ["O", "2i", 0.0029, 0.3332, 0.3568], ["O", "2i", 0.0879, 0.647, 0.4546], ["O", "2i", 0.1663, 0.5295, 0.8075], ["O", "2i", 0.4295, 0.3841, 0.7765], ["N", "2i", 0.4204, 0.7994, 0.5981], ["N", "2i", 0.4905, 0.2748, 0.5836], ["S", "2i", 0.2565, 0.9792, 0.4162]], "relaxed_in": "r²SCAN+rVV10", "starting_structure": "a measured one from the Crystallography Open Database"}, "ground_state": {"method": "r²SCAN+rVV10", "program": "dft", "energy_above_hull_meV_per_atom": 198, "magnetic_order": "none"}, "notes_on_the_results": {"notes": ["By Löwdin's projections, N1's p orbital along the axis of Vzz holds 1.57 electrons, and the two across it 1.18 each on average; N2's p orbital along the axis of Vzz holds 1.51 electrons, and the two across it 1.25 each on average. These counts move charge from anions to cations, so they compare only between sites with like neighbours, and to about 0.03 electron. In our tests such counts followed large changes of a gradient, but not always those of about 10%.", "Where the asymmetry is near 1, Vzz's sign and axis say little.", "The remaining notes are on the crystal's structure and ground state.", "Its volume ends 7% smaller than in the measured structure from which it began. The calculation leaves out thermal and zero-point expansion."]}, "run_times": {"this_property": ["r²SCAN+rVV10 single point with electric field gradients (80 atoms, 60 k-points): 34 s on 16 vCPUs (Intel Xeon).", "r²SCAN+rVV10 single point (80 atoms, 60 k-points): 77 s on 16 vCPUs (Intel Xeon).", "Together these used 30 vCPU-minutes."]}}